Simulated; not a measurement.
{"formula": "Na4SnO4", "space_group": "P-1", "property": "infrared spectrum", "method": {"name": "r²SCAN, from the harmonic vibrations at Γ and the Born charges", "program": "dft", "known_error": "In our tests of r²SCAN on 200 measured infrared and Raman lines of 41 crystals, half of the frequencies were within 1.6% and nine in ten within 7%, soft ones worst, but no intensity was compared with a measurement."}, "notes": ["By symmetry, the optical modes are 27Ag, seen in Raman spectra alone; and 24Au, seen in infrared spectra alone.", "Only a few kinds of bond are examined in naming a mode's motion, so it may also stretch others.", "The lines are at their harmonic, transverse frequencies. Stability away from Γ wasn't calculated. Intensities are areas, averaged over directions and for a mole of the formula as it's written. A relative one has the largest as 100, and is null where symmetry forbids the line. Only the main shares of the kinetic energy are given.", "The values leave out spin–orbit coupling.", "The remaining notes are on the crystal's structure and ground state.", "The gap in r²SCAN is typically 20 to 30% too narrow, by our tests."], "caution": "Some of these results are doubtful; see the notes after them.", "values": {"infrared_active_lines": 24, "strongest_line_cm-1": 600, "its_intensity_km_per_mol": 425, "total_intensity_km_per_mol": 2909, "highest_polar_longitudinal_frequency_cm-1": 703, "lines": [{"frequency_cm-1": 87, "symmetry": "Ag", "relative_intensity": null, "raman_active": true, "kinetic_energy": "Sn 66%, O 18%, Na 16%", "motion": "shifts SnO₄ groups"}, {"frequency_cm-1": 103, "symmetry": "Ag", "relative_intensity": null, "raman_active": true, "kinetic_energy": "Sn 65%, O 21%", "motion": "shifts SnO₄ groups"}, {"frequency_cm-1": 110, "symmetry": "Au", "relative_intensity": 12, "raman_active": false, "kinetic_energy": "Na 56%, O 44%"}, {"frequency_cm-1": 115, "symmetry": "Ag", "relative_intensity": null, "raman_active": true, "kinetic_energy": "Sn 71%, O 18%", "motion": "shifts SnO₄ groups"}, {"frequency_cm-1": 127, "symmetry": "Ag", "relative_intensity": null, "raman_active": true, "kinetic_energy": "Na 64%, O 30%"}, {"frequency_cm-1": 138, "symmetry": "Ag", "relative_intensity": null, "raman_active": true, "kinetic_energy": "Na 57%, O 39%"}, {"frequency_cm-1": 145, "symmetry": "Au", "relative_intensity": 0, "raman_active": false, "kinetic_energy": "Na 75%, O 20%"}, {"frequency_cm-1": 147, "symmetry": "Au", "relative_intensity": 0, "raman_active": false, "kinetic_energy": "Na 69%, O 18%"}, {"frequency_cm-1": 152, "symmetry": "Ag", "relative_intensity": null, "raman_active": true, "kinetic_energy": "Na 96%"}, {"frequency_cm-1": 160, "symmetry": "Au", "relative_intensity": 0, "raman_active": false, "kinetic_energy": "Na 69%, O 24%"}, {"frequency_cm-1": 166, "symmetry": "Au", "relative_intensity": 3, "raman_active": false, "kinetic_energy": "Na 61%, O 34%"}, {"frequency_cm-1": 168, "symmetry": "Ag", "relative_intensity": null, "raman_active": true, "kinetic_energy": "Na 88%"}, {"frequency_cm-1": 179, "symmetry": "Au", "relative_intensity": 10, "raman_active": false, "kinetic_energy": "Na 75%, Sn 16%"}, {"frequency_cm-1": 185, "symmetry": "Ag", "relative_intensity": null, "raman_active": true, "kinetic_energy": "Na 90%"}, {"frequency_cm-1": 189, "symmetry": "Au", "relative_intensity": 11, "raman_active": false, "kinetic_energy": "Na 53%, O 35%"}, {"frequency_cm-1": 190, "symmetry": "Ag", "relative_intensity": null, "raman_active": true, "kinetic_energy": "Na 74%, O 20%"}, {"frequency_cm-1": 197, "symmetry": "Au", "relative_intensity": 8, "raman_active": false, "kinetic_energy": "Na 76%"}, {"frequency_cm-1": 200, "symmetry": "Ag", "relative_intensity": null, "raman_active": true, "kinetic_energy": "Na 77%, O 21%"}, {"frequency_cm-1": 208, "symmetry": "Ag", "relative_intensity": null, "raman_active": true, "kinetic_energy": "Na 75%, O 24%"}, {"frequency_cm-1": 212, "symmetry": "Au", "relative_intensity": 10, "raman_active": false, "kinetic_energy": "Na 82%"}, {"frequency_cm-1": 219, "symmetry": "Ag", "relative_intensity": null, "raman_active": true, "kinetic_energy": "Na 84%"}, {"frequency_cm-1": 223, "symmetry": "Au", "relative_intensity": 3, "raman_active": false, "kinetic_energy": "Na 61%, O 25%"}, {"frequency_cm-1": 228, "symmetry": "Au", "relative_intensity": 24, "raman_active": false, "kinetic_energy": "Na 78%, O 19%"}, {"frequency_cm-1": 235, "symmetry": "Au", "relative_intensity": 6, "raman_active": false, "kinetic_energy": "Na 75%"}, {"frequency_cm-1": 237, "symmetry": "Ag", "relative_intensity": null, "raman_active": true, "kinetic_energy": "Na 82%, O 16%"}, {"frequency_cm-1": 239, "symmetry": "Ag", "relative_intensity": null, "raman_active": true, "kinetic_energy": "Na 79%, O 20%"}, {"frequency_cm-1": 247, "symmetry": "Ag", "relative_intensity": null, "raman_active": true, "kinetic_energy": "Na 78%, O 21%"}, {"frequency_cm-1": 252, "symmetry": "Au", "relative_intensity": 20, "raman_active": false, "kinetic_energy": "Na 69%, O 30%"}, {"frequency_cm-1": 255, "symmetry": "Au", "relative_intensity": 24, "raman_active": false, "kinetic_energy": "Na 54%, O 38%"}, {"frequency_cm-1": 269, "symmetry": "Ag", "relative_intensity": null, "raman_active": true, "kinetic_energy": "Na 78%, O 20%"}, {"frequency_cm-1": 270, "symmetry": "Au", "relative_intensity": 15, "raman_active": false, "kinetic_energy": "O 50%, Na 49%"}, {"frequency_cm-1": 275, "symmetry": "Ag", "relative_intensity": null, "raman_active": true, "kinetic_energy": "O 60%, Na 39%"}, {"frequency_cm-1": 280, "symmetry": "Ag", "relative_intensity": null, "raman_active": true, "kinetic_energy": "O 57%, Na 41%"}, {"frequency_cm-1": 286, "symmetry": "Au", "relative_intensity": 32, "raman_active": false, "kinetic_energy": "O 71%, Na 23%", "motion": "bends SnO₄ groups"}, {"frequency_cm-1": 296, "symmetry": "Au", "relative_intensity": 83, "raman_active": false, "kinetic_energy": "O 82%", "motion": "bends SnO₄ groups"}, {"frequency_cm-1": 302, "symmetry": "Ag", "relative_intensity": null, "raman_active": true, "kinetic_energy": "O 94%", "motion": "bends SnO₄ groups"}, {"frequency_cm-1": 306, "symmetry": "Au", "relative_intensity": 74, "raman_active": false, "kinetic_energy": "O 63%, Na 33%", "motion": "bends SnO₄ groups"}, {"frequency_cm-1": 310, "symmetry": "Ag", "relative_intensity": null, "raman_active": true, "kinetic_energy": "O 69%, Na 21%", "motion": "bends SnO₄ groups"}, {"frequency_cm-1": 317, "symmetry": "Ag", "relative_intensity": null, "raman_active": true, "kinetic_energy": "O 87%", "motion": "bends SnO₄ groups"}, {"frequency_cm-1": 322, "symmetry": "Au", "relative_intensity": 17, "raman_active": false, "kinetic_energy": "O 83%", "motion": "bends SnO₄ groups"}, {"frequency_cm-1": 324, "symmetry": "Ag", "relative_intensity": null, "raman_active": true, "kinetic_energy": "O 86%", "motion": "bends SnO₄ groups"}, {"frequency_cm-1": 356, "symmetry": "Au", "relative_intensity": 32, "raman_active": false, "kinetic_energy": "O 83%, Na 15%", "motion": "bends SnO₄ groups"}, {"frequency_cm-1": 381, "symmetry": "Ag", "relative_intensity": null, "raman_active": true, "kinetic_energy": "O 86%", "motion": "bends SnO₄ groups"}, {"frequency_cm-1": 600, "symmetry": "Au", "relative_intensity": 100, "raman_active": false, "kinetic_energy": "O 88%", "motion": "stretches Sn–O antisymmetrically"}, {"frequency_cm-1": 603, "symmetry": "Ag", "relative_intensity": null, "raman_active": true, "kinetic_energy": "O 88%", "motion": "stretches Sn–O antisymmetrically"}, {"frequency_cm-1": 616, "symmetry": "Au", "relative_intensity": 99, "raman_active": false, "kinetic_energy": "O 89%", "motion": "stretches Sn–O antisymmetrically"}, {"frequency_cm-1": 630, "symmetry": "Ag", "relative_intensity": null, "raman_active": true, "kinetic_energy": "O 89%", "motion": "stretches Sn–O antisymmetrically"}, {"frequency_cm-1": 648, "symmetry": "Au", "relative_intensity": 89, "raman_active": false, "kinetic_energy": "O 88%", "motion": "stretches Sn–O antisymmetrically"}, {"frequency_cm-1": 662, "symmetry": "Ag", "relative_intensity": null, "raman_active": true, "kinetic_energy": "O 97%", "motion": "stretches Sn–O"}, {"frequency_cm-1": 671, "symmetry": "Au", "relative_intensity": 11, "raman_active": false, "kinetic_energy": "O 98%", "motion": "stretches Sn–O"}, {"frequency_cm-1": 672, "symmetry": "Ag", "relative_intensity": null, "raman_active": true, "kinetic_energy": "O 88%", "motion": "stretches Sn–O antisymmetrically"}]}, "structure": {"cell": {"a": 5.859, "b": 5.871, "c": 8.818, "alpha": 82.22, "beta": 71.16, "gamma": 68.53}, "sites": [["Na", "2i", 0.0195, 0.2644, 0.4359], ["Na", "2i", 0.112, 0.7205, 0.1956], ["Na", "2i", 0.255, 0.2433, 0.0076], ["Na", "2i", 0.4379, 0.2485, 0.596], ["Sn", "2i", 0.3405, 0.7212, 0.7648], ["O", "2i", 0.1244, 0.517, 0.8045], ["O", "2i", 0.2012, 0.986, 0.6201], ["O", "2i", 0.3221, 0.4797, 0.372], ["O", "2i", 0.3506, 0.8401, 0.9573]], "relaxed_in": "r²SCAN", "starting_structure": "a measured one from the Crystallography Open Database"}, "ground_state": {"method": "r²SCAN", "program": "dft", "energy_above_hull_meV_per_atom": 26, "magnetic_order": "none"}, "notes_on_the_results": {"notes": ["The second strongest line, at 616 cm⁻¹, is 99% as strong as the strongest, so a small error could make them change places.", "The Born charges, as means over directions and each element's atoms, are 1.02 for Na, 2.70 for Sn and −1.69 for O. A line's dipole needn't follow from the mean Born charges, since their principal values run from −2.25 to −1.35 for O."]}, "run_times": {"this_property": ["r²SCAN DFPT Γ-point phonons, permittivity and Born charges with their ground state (18 atoms, 60 k-points, further k-points of its own for the field's response): 94 s on 16 vCPUs (Intel Xeon)."]}}